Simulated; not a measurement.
{"formula": "ScRh6Sn4", "space_group": "P-6m2", "property": "Mössbauer parameters", "of": {"nucleus": "119Sn"}, "method": {"name": "r²SCAN", "program": "dft", "known_error": "In our tests its isomer shifts missed 27 measured ones by 0.12 mm/s on average, and its splittings were typically a quarter off, and too large for tin(II)."}, "notes": ["The parameters are for atoms at rest. Velocities are for the γ ray of 23.87 keV. The splitting has the sign of eQVzz, for the excited level's tabulated quadrupole moment Q of −132 mb (Stone, IAEA, INDC(NDS)-0833, 2021). A site's number counts its element's sites in the structure's order.", "The isomer shift is against CaSnO₃ or SnO₂, from the density at the nucleus by a straight line that is fitted to the measured shifts of 27 sites. How well it ranks similar crystals hasn't been tested.", "Spin–orbit coupling is left out, which can move the gradients at and beside Sn. In our tests it moved some heavy elements' by next to nothing, and Bi's in Bi₂Se₃ by over half.", "Where the asymmetry is near 1, the signs and Vzz's axis say little."], "structure": {"cell": {"a": 7.606, "c": 3.902}, "sites": [["Sc", "1a", 0, 0, 0], ["Rh", "3j", 0.5331, 0.4669, 0], ["Rh", "3k", 0.1971, 0.8029, 0.5], ["Sn", "1c", "1/3", "2/3", 0], ["Sn", "3k", 0.807, 0.193, 0.5]], "relaxed_in": "r²SCAN", "starting_structure": "a guess, made by putting other elements into a known structure and scaling its cell"}, "values": {"sites": {"Sn1": {"isomer_shift_mm_per_s": 1.44, "quadrupole_splitting_mm_per_s": -0.16, "Vzz_1e21_V_per_m2": 1.92, "asymmetry": 0, "Vzz_axis": "along c"}, "Sn2": {"isomer_shift_mm_per_s": 1.58, "quadrupole_splitting_mm_per_s": -1.16, "Vzz_1e21_V_per_m2": 12.6, "asymmetry": 0.83, "Vzz_axis": "at right angles to c"}}, "mean_isomer_shift_mm_per_s": 1.55}, "ground_state": {"method": "r²SCAN", "program": "dft", "energy_above_hull_meV_per_atom": 151, "magnetic_order": "none"}, "notes_on_the_results": {"notes": ["By Löwdin's projections, Sn1's valence shell holds 1.32 s and 2.71 p electrons, of which the p orbital along the axis of Vzz holds 0.87 electrons, and the two across it 0.92 each on average; Sn2's valence shell holds 1.33 s and 2.74 p electrons, of which the p orbital along the axis of Vzz holds 0.86 electrons, and the two across it 0.94 each on average. These counts move charge from anions to cations, so they compare only between sites with like neighbours, and to about 0.03 electron. In our tests an imbalance of under 0.2 electron followed the gradient poorly. In a few test crystals an s electron was worth about +3.6 mm/s of shift, and a p electron −0.4."]}, "run_times": {"this_property": ["r²SCAN single point with electric field gradients (11 atoms, 1,296 k-points): 17 s on 16 vCPUs (AMD EPYC).", "r²SCAN single point with electric field gradients (11 atoms, 637 k-points): 50 s on 4 vCPUs (Intel Xeon).", "r²SCAN single point (11 atoms, 637 k-points): 72 s on 4 vCPUs (Intel Xeon).", "Together these used 13 vCPU-minutes."]}}